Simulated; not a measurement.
{"property": "energy of a planar fault", "host": "AlAs", "host_structure": "zinc-blende", "fault": "antiphase boundary on (1 1 0)", "series": ["The antiphase boundary on (1 1 0) in zinc-blende crystals", "Planar faults in zinc-blende AlAs"], "definition": "The energy is the excess over the perfect crystal, for each unit of the fault's area. The two elements change places across the boundary, so that as built like atoms bond, as many of each. As it relaxed, its two sides moved 0.4 Å sideways from the ideal structure's.", "method": "r²SCAN, with plane waves and PAW, in a periodic cell of 60 atoms with no vacuum, and two boundaries in its 60 Å. The learned potential PET-MAD relaxed 4 shaken starts, and 4 in cells doubled in the plane. r²SCAN relaxed the ideal structure, the potential's lowest and a shake of the best, with the atoms and the cell's third vector free. No atom was added or removed. The plane waves faded out smoothly about a cutoff of 390 eV, with Gaussian smearing of 0.01 eV, and energies are taken to zero width. It was relaxed on 7×5×1 k-points, and its energy is on 12×8×1. The DFT code's search for lower electronic states ran on each final structure, and included magnetic ones. HSE06, PBEsol and LDA repeated it as single points on r²SCAN's structures, at 300, 300 and 300 eV. The structures were scaled by 0.999 for PBEsol and 0.991 for LDA, which brings the pure host to that functional's own volume. HSE06 took the coarser mesh, and its energies add r²SCAN's change from that to the finer one. TASK gave band edges alone. There is no spin–orbit coupling, and no vibration or temperature. Neighbours are listed out to 3.00 Å, or to 1.22 times the nearest one's distance if that is more.", "known_errors": "Boundaries of this sort haven't been checked against measurements. Cells half as long again moved 14 faults' energies by 1.2 mJ/m² (0.5%) on average, and at most by 9 (2.5%). A search with about three times the starts changed none of 19 boundaries drawn at random.", "fault_energy_mJ_per_m2": {"r2SCAN": 978, "HSE06": 927, "PBEsol": 852, "LDA": 886}, "agreement": "The methods agree on the sign. They span 126, or 14% of their mean size.", "band_edges": {"about": "These are one-electron levels of the repeated cell, with no exciton. Each shift is from the perfect crystal's edge, aligned by the atoms' potentials midway between faults, and a narrowing over the gap means that the bands overlap. r²SCAN looked for the edges at the crystal's valleys and along lines of the plane's zone, and the other functionals took its best k-points, which are in the cell's first two reciprocal vectors. A share is a level's within 4 Å of a fault's middle, where 27% of the atoms lie. A level that the fault binds weakly or repels depends on the faults' spacing. A shift away from the gap comes from the repetition, and a lone fault has none. Against 12 measured falls of an exciton's energy at stacking faults, HSE06's narrowing had a median error of 23% (0.03 eV). It was within 15% for six of seven faults in 4H-SiC and 78% too large for the (4,1) fault, and 31 to 52% too small in GaN, ZnO and GaAs. Other boundaries' levels weren't checked. Cells half as long again moved five narrowings by 0.02 eV (14%) on average, and more than doubled 3C-SiC's, which is polar.", "HSE06": {"perfect_gap_eV": 2.088, "narrowing_eV": 0.559, "last_filled_level": {"shift_eV": 0.477, "share_near_a_fault": 0.65, "k_in_the_plane": [0.0, 0.0]}, "first_empty_level": {"shift_eV": -0.082, "share_near_a_fault": 0.47, "k_in_the_plane": [0.5, 0.0]}}, "r2SCAN": {"perfect_gap_eV": 1.812, "narrowing_eV": 0.582, "last_filled_level": {"shift_eV": 0.495, "share_near_a_fault": 0.67, "k_in_the_plane": [0.0, 0.0]}, "first_empty_level": {"shift_eV": -0.087, "share_near_a_fault": 0.48, "k_in_the_plane": [0.5, 0.0]}}, "TASK": {"perfect_gap_eV": 2.463, "narrowing_eV": 0.763, "last_filled_level": {"shift_eV": 0.653, "share_near_a_fault": 0.73, "k_in_the_plane": [0.0, 0.0]}, "first_empty_level": {"shift_eV": -0.11, "share_near_a_fault": 0.52, "k_in_the_plane": [0.5, 0.0]}}, "agreement_on_the_narrowing": "The methods agree on the sign. They span 0.204, or 32% of their mean size."}, "at_the_fault_r2SCAN": {"energy_for_each_cell_of_the_plane_meV": 1391.7, "area_of_that_cell_ang2": 22.8, "on_the_coarser_mesh_mJ_per_m2": 978, "expansion_along_the_normal_ang": 0.1, "nearest_inequivalent_atoms": [{"element": "Al", "height_ang": -5.09, "neighbours_ang": "1 As at 2.445, 3 As at 2.457"}, {"element": "As", "height_ang": -5.05, "neighbours_ang": "2 Al at 2.458, 2 Al at 2.468"}, {"element": "As", "height_ang": -3.1, "neighbours_ang": "1 Al at 2.445, 2 Al at 2.451, 1 Al at 2.462"}, {"element": "Al", "height_ang": -3.04, "neighbours_ang": "2 As at 2.451, 1 As at 2.469, 1 As at 2.491"}, {"element": "As", "height_ang": -1.08, "neighbours_ang": "1 As at 2.461, 2 Al at 2.484, 1 Al at 2.491"}, {"element": "Al", "height_ang": -0.99, "neighbours_ang": "1 As at 2.462, 2 As at 2.484, 1 Al at 2.540"}]}, "starts_on_the_coarser_mesh_r2SCAN": [{"start": "the ideal structure", "atoms": 60, "energy_mJ_per_m2": 978, "sideways_move_from_the_ideal_ang": 0.43, "ended": "as the one given"}, {"start": "the potential's lowest", "atoms": 60, "energy_mJ_per_m2": 978, "sideways_move_from_the_ideal_ang": 0.44}, {"start": "a shake of the best", "atoms": 60, "energy_mJ_per_m2": 978, "sideways_move_from_the_ideal_ang": 0.44}], "perfect_crystal_r2SCAN": {"space_group": "F-43m (216)", "unstrained_cell_to_which_the_indices_refer": {"a_ang": 5.679, "b_ang": 5.679, "c_ang": 5.679, "alpha": 90.0, "beta": 90.0, "gamma": 90.0}, "bulk_modulus_at_fixed_shape_and_sites_GPa": 76, "unstrained_gap_eV": 1.81, "atoms": [{"element": "Al", "neighbours_ang": "4 As at 2.459", "bader_charge_e": 2.11}, {"element": "As", "neighbours_ang": "4 Al at 2.459", "bader_charge_e": -2.11}]}, "structure_r2SCAN": {"space_group": "Pmma (51)", "cell_ang": [[4.016, 0.0, 0.0], [0.0, 5.679, 0.0], [0.0, 0.0, 60.434]], "atoms_ang": ["Al 2.008 3.056 0.898", "As 0.000 4.475 0.902", "Al 0.000 0.216 2.912", "As 2.008 1.635 2.904", "Al 2.008 3.056 4.909", "As 0.000 4.476 4.923", "Al 0.000 0.218 6.935", "As 2.008 1.636 6.912", "Al 2.008 3.059 8.912", "As 0.000 4.475 8.953", "Al 0.000 0.239 10.957", "As 2.008 1.644 10.906", "Al 2.008 2.923 13.009", "As 0.000 4.383 12.919", "As 0.000 -0.124 15.083", "Al 2.008 1.336 14.992", "As 2.008 2.616 17.096", "Al 0.000 4.020 17.045", "As 0.000 -0.216 19.049", "Al 2.008 1.201 19.090", "As 2.008 2.623 21.090", "Al 0.000 4.041 21.066", "As 0.000 -0.217 23.078", "Al 2.008 1.203 23.093", "As 2.008 2.624 25.098", "Al 0.000 4.043 25.090", "As 0.000 -0.216 27.100", "Al 2.008 1.204 27.103", "As 2.008 2.624 29.109", "Al 0.000 4.043 29.109", "As 0.000 -0.216 31.119", "Al 2.008 1.204 31.115", "As 2.008 2.624 33.121", "Al 0.000 4.043 33.129", "As 0.000 -0.217 35.140", "Al 2.008 1.203 35.126", "As 2.008 2.623 37.129", "Al 0.000 4.041 37.152", "As 0.000 -0.216 39.170", "Al 2.008 1.201 39.129", "As 2.008 2.616 41.122", "Al 0.000 4.020 41.173", "As 0.000 -0.124 43.136", "Al 2.008 1.336 43.226", "Al 2.008 2.923 45.209", "As 0.000 4.383 45.300", "Al 0.000 0.239 47.262", "As 2.008 1.644 47.313", "Al 2.008 3.059 49.307", "As 0.000 4.475 49.266", "Al 0.000 0.218 51.283", "As 2.008 1.636 51.307", "Al 2.008 3.056 53.310", "As 0.000 4.476 53.295", "Al 0.000 0.216 55.307", "As 2.008 1.635 55.314", "Al 2.008 3.056 57.320", "As 0.000 4.475 57.317", "Al 0.000 0.216 59.326", "As 2.008 1.635 59.326"]}, "run_times": ["r²SCAN relaxation of the perfect crystal, in the DFT code (2 atoms): 7 s on 8 vCPUs (AMD EPYC).", "a search of a boundary's structures on the learned potential PET-MAD (60 atoms): 44 s on 16 vCPUs (AMD EPYC).", "r²SCAN relaxation of a fault, with single points of it and of the perfect crystal, in the DFT code (60 atoms): 628 s on 16 vCPUs (AMD EPYC).", "HSE06 single points on r²SCAN's structures, in the DFT code (60 atoms): 987 s on 16 vCPUs (Intel Xeon 6975P-C).", "PBEsol search for the perfect crystal's volume, in the DFT code (2 atoms): 4 s on 8 vCPUs (AMD EPYC).", "PBEsol single points on r²SCAN's structures, in the DFT code (60 atoms): 124 s on 16 vCPUs (Intel Xeon 6975P-C).", "LDA search for the perfect crystal's volume, in the DFT code (2 atoms): 10 s on 8 vCPUs (Intel Xeon).", "LDA single points on r²SCAN's structures, in the DFT code (60 atoms): 137 s on 16 vCPUs (AMD EPYC).", "TASK single points on r²SCAN's structures, in the DFT code (60 atoms): 723 s on 16 vCPUs (Intel Xeon)."]}